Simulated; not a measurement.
{"formula": "CeRh3", "space_group": "Pm-3m", "property": "orbital make-up of the electronic states", "method": {"name": "r²SCAN, with Löwdin's projections of the states", "program": "our DFT code", "known_error": "In our tests on 61 crystals, our DFT code and VASP agreed within 0.05 eV on a centre and 1 point on a share nine times in ten, but another choice of orbitals often changes a share by 10 to 60% of itself, and typically moves a centre by 0.1 eV, or by 0.3 for an early metal's d and 0.7 for a metal's p."}, "notes": ["Our DFT code projects the states on free atoms' orbitals, made orthogonal by Löwdin's method, and our own script averages over energy, so counts and shares are approximate.", "A shell's centre is the mean energy of the middle 80% of its filled states, over all its element's atoms, and its marks are the means around their 10% and 90% points. Its count includes its share of the bonds, so a formally empty shell has one too.", "Energies are from the Fermi level, and states are counted down to −12 eV, or −17 for Ce 5d. A shell may have gaps between its marks, so its centre is a mean and needn't be a level. Weight in a distant band can pull a mark far out, and the centre too.", "Densities of states are of both spins, and are converged to about 5%, except beside narrow peaks and in dips. Those at the Fermi level are averaged over about 0.1 eV, so beside a steep edge they take in its tail.", "The rest of the states lies in shells that aren't named, such as most elements' outer s, or in no orbital, as between the atoms. Most metals' empty p shells aren't projected on, so their neighbours' counts and shares take in part of that weight.", "The d shell of Ce is wide enough to take in part of the neighbours' states, so its weight in the filled states and at the Fermi level can be too high.", "These states are calculated without spin–orbit coupling, which would split Ce 4f.", "The remaining notes are on the crystal's structure and ground state.", "r²SCAN leaves the 4f electron of trivalent Ce at the Fermi level, which can make an insulator a metal. A partly filled 4f shell has several states in r²SCAN, and a calculation can end in one that is up to 0.1 eV per atom above the lowest."], "caution": "The crystal's structure or ground state is in some doubt; see the notes after the results.", "values": {"filled_shells": {"Ce 5d": {"electrons_per_atom": 2.6, "centre_eV": -3.04, "lower_mark_eV": -4.6, "upper_mark_eV": -0.9}, "Ce 4f": {"electrons_per_atom": 1.1, "centre_eV": -1.64, "lower_mark_eV": -3.5, "upper_mark_eV": -0.4}, "Rh 4d": {"electrons_per_atom": 8.2, "centre_eV": -2.48, "lower_mark_eV": -4.3, "upper_mark_eV": -0.9}}, "states_at_the_fermi_level_per_eV_per_atom": 0.78, "mean_states_per_eV_per_atom_in_ranges_from_the_fermi_level": {"−1.5 to 0 eV": 1.16, "−0.3 to 0 eV": 0.79, "0 to 0.3 eV": 0.95, "0 to 1.5 eV": 2.7}, "shares_at_the_fermi_level_percent": {"Rh 4d": 63, "Ce 5d": 12, "Ce 4f": 10, "the rest": 14}, "states_at_the_fermi_level_per_eV_per_atom_of_its_element": {"Ce 5d": 0.39, "Ce 4f": 0.32, "Rh 4d": 0.66}}, "structure": {"cell": {"a": 4.032}, "sites": [["Ce", "1a", 0, 0, 0], ["Rh", "3c", 0, 0.5, 0.5]], "relaxed_in": "r²SCAN", "starting_structure": "a measured one from the Crystallography Open Database"}, "ground_state": {"method": "r²SCAN", "program": "our DFT code", "energy_above_hull_meV_per_atom": 0, "magnetic_order": "none"}, "notes_on_the_results": {"notes": ["Within 1.5 eV of the Fermi level the density of states, per eV and atom and averaged over about 0.1 eV, is highest (9.17) at +1.15 eV. It stays above half of that from +0.98 to +1.33 eV. Within 1.5 eV of the Fermi level it is lowest (0.68) at +0.70 eV.", "The remaining notes are on the crystal's structure and ground state.", "Learned potentials relaxed some other structures of this formula and put them higher, and DFT didn't calculate them, so one may still be lower."]}, "run_times": {"this_property": ["Our DFT code, r²SCAN single point with density of states (4 atoms, 9×9×9 k-mesh, 16×16×16 k-mesh for the density of states): 12 s on 4 vCPUs (AMD EPYC)."]}}